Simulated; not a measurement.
{"formula": "FeNi3", "space_group": "Pnma", "property": "plasma frequency and Fermi velocity", "method": {"name": "r²SCAN", "program": "The DFT code and BoltzTraP2 26.3.1", "known_error": "In our tests on 28 metals, its plasma frequencies missed the measured ones by 13% in the median and were mostly too high, most of all in the magnets Fe and FeSn, at 1.7 and 2.6 times the measured."}, "notes": ["BoltzTraP2 interpolated the bands from 9982 irreducible k-points. The sums over the Fermi surface are at 300 K, without spin–orbit coupling. The plasma frequency is Drude's, unscreened. All electrons are taken to have one mean free path λ, which isn't calculated. Correlations that make electrons heavier are left out.", "These are the figures of the magnetic order that is given, and can change much with that order.", "The remaining notes are on the crystal's structure and ground state.", "r²SCAN puts the magnetic metals Cr, Fe and Co too low in energy beside many of their compounds, so one that has been made can seem unstable, most of all where that element is among its competing phases.", "r²SCAN can give a metal moments that are too large, or that the real one lacks, and can choose the wrong order."], "structure": {"cell": {"a": 4.303, "b": 8.119, "c": 4.974}, "sites": [["Fe", "4c", 0.0814, 0.25, 0.1105], ["Ni", "4c", 0.0858, 0.25, 0.6177], ["Ni", "8d", 0.247, 0.0014, 0.3691]], "relaxed_in": "r²SCAN", "starting_structure": "a calculated one from the Alexandria database"}, "values": {"plasma_frequency_eV": 5.75, "rms_fermi_velocity_1e5_m_per_s": 4.34, "resistivity_times_mean_free_path_1e-16_ohm_m2": 9.5, "lowest_plasma_frequency_eV": 5.36, "highest_plasma_frequency_eV": 6.06, "resistivity_times_mean_free_path_along_best_axis_1e-16_ohm_m2": 7.3, "resistivity_times_mean_free_path_along_worst_axis_1e-16_ohm_m2": 13.5, "spin_polarisation_of_current_percent": 77}, "ground_state": {"method": "r²SCAN", "program": "dft", "energy_above_hull_meV_per_atom": 87, "magnetic_order": "ferromagnetic"}, "notes_on_the_results": {"notes": ["The plasma frequency is 6.06 eV along c, 5.82 along a and 5.36 along b, with a root mean square of 5.75.", "The resistivity times λ is 7.30 × 10⁻¹⁶ Ω m² along c, 9.54 along a and 13.5 along b, with a harmonic mean of 9.50.", "The mean plasma frequency is 5.42 eV for the majority spin and 1.94 eV for the minority spin, which add in squares. In these sums the two spins have 0.14 and 0.59 states per eV and atom, with root-mean-square velocities of 9.25 and 1.63 × 10⁵ m/s. With one relaxation time, the current's spin polarisation is 77%, in favour of the majority spin.", "The remaining notes are on the crystal's structure and ground state.", "The crystal lies 87 meV per atom above another structure of this formula, a measured one (COD 9013941) in space group Pm-3m."]}, "run_times": {"this_property": ["r²SCAN single point with band energies, 78 runs (16 atoms, 480 k-points, spin-polarised): from 37 s (bands at 168 k-points) to 2.4 min (bands at 228 k-points) on 16 vCPUs, summing to 75 min.", "BoltzTraP2, band interpolation and Boltzmann transport, 4 runs (16 atoms, 27 bands): from 32 s (90 irreducible k-points) to 44 s (1,368 irreducible k-points) on 4 vCPUs (AMD EPYC), summing to 2.4 min.", "BoltzTraP2, band interpolation and Boltzmann transport, 2 runs (16 atoms, 27 bands): 80 s (3,576 irreducible k-points) and 7.0 min (9,982 irreducible k-points) on 32 vCPUs (AMD EPYC).", "Together these used 25 vCPU-hours."]}}